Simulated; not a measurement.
{"formula": "Ba3AgSbO6", "space_group": "R-3c", "property": "band gap under pressure", "method": {"name": "r²SCAN, from cells of slightly less and more volume with the shape and atoms relaxed, at 0 K", "program": "dft", "known_error": "In our tests of r²SCAN on nine mostly stiff crystals without moments, the gap's dE/d ln V was on average 1.0 eV from the measured one and its dE/dP 7 meV per GPa, though a soft crystal's error per GPa can be many times that."}, "notes": ["The slopes leave out spin–orbit coupling, which can change them.", "The remaining notes are on the crystal's structure and ground state.", "r²SCAN puts Cu's and Ag's filled d levels too high, so such a compound's gap is typically 0.8 to 1.5 eV too narrow, and can close."], "values": {"gap_slope_with_pressure_meV_per_GPa": 37.0, "gap_slope_with_log_volume_eV": -3.5, "least_direct_gap_slope_with_log_volume_eV": -3.52, "hydrostatic_bulk_modulus_GPa": 94.8}, "structure": {"cell": {"a": 10.209, "c": 12.312}, "sites": [["Ag", "6a", 0, 0, 0.25], ["Ba", "18e", 0.3474, 0, 0.25], ["Sb", "6b", 0, 0, 0], ["O", "36f", 0.0161, 0.1686, 0.4051]], "relaxed_in": "r²SCAN", "starting_structure": "a guess, made by putting other elements into another crystal's structure, and relaxing or resizing it with learned potentials"}, "ground_state": {"method": "r²SCAN", "program": "dft", "energy_above_hull_meV_per_atom": 0, "band_gap_eV": 2.56, "band_gap_with_spin_orbit_eV": 2.54, "magnetic_order": "none"}, "notes_on_the_results": {"notes": ["With 2% less and more volume (steps of 0.02 in ln V), and the shape and atoms relaxed, the pressure changes by +1.99 and −1.81 GPa, which is a bulk modulus of 94.8 GPa. Each 1% of volume changes a by 0.35% and c by 0.30%.", "The r²SCAN gap changes by +70 meV when squeezed and by −70 meV when stretched, so dE/d ln V is −3.50 eV and dE/dP is 37.0 meV per GPa.", "The least direct gap changes by +71 meV when squeezed and by −69 meV when stretched, so its dE/d ln V is −3.52 eV and its dE/dP is 37.1 meV per GPa."]}, "run_times": {"this_property": ["r²SCAN relaxation in a fixed cell, 5 runs (22 atoms, 108 k-points): from 9 s (1 step) to 16 s (4 steps) on 16 vCPUs (AMD EPYC), summing to 62 s.", "r²SCAN single point with band energies, 3 runs (22 atoms, 32 k-points, bands at 24 k-points): 8 s each on 16 vCPUs (AMD EPYC), summing to 24 s.", "Together these used 23 vCPU-minutes."]}}